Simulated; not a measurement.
{"formula": "Sc8BiSb5", "space_group": "I-4", "property": "magnetic ground state among collinear orders", "method": {"name": "r²SCAN", "program": "dft", "known_error": "On metals with no moment on V to Ni or in an f shell in our tests, it told rightly whether a magnet has a net moment or is an antiferromagnet in 4 of 7, gave moments to 7 of 18 that have no magnetic order, and made weak magnets' moments several times too large. Its competing phases and elements may have used any of our builds. Put on one zero, their energies agreed within 0.13 meV per atom in nine of ten, but about one magnetic run in fifty ended in another state."}, "notes": ["The moments are spins alone, and a site's is that within a sphere whose radius is about 0.4 of its atom's shortest bond.", "A label such as Sc1 counts that element's sites, in the structure's order.", "The values with spin–orbit coupling rest on a further run, with no atom moved and the spins started along c. All the others leave it out.", "The polarisation is averaged over about 0.1 eV.", "r²SCAN can give a metal moments that are too large, or that the real one lacks, and can choose the wrong order."], "caution": "Some of these results are doubtful; see the notes after them.", "values": {"magnetic_order": "ferromagnetic", "kind_of_order_is_decided_in_this_method": true, "net_moment_μB_per_formula_unit": 5.9, "magnetisation_T": 0.21, "site_moments_μB": {"Sc1": 0.48, "Sc2": 0.5, "Bi": -0.05, "Sb1": -0.05, "Sb2": -0.05}, "spin_polarisation_at_fermi_level_percent": 48, "with_spin_orbit": {"sizes_of_spin_moments_μB": {"Sc": 0.49}, "net_spin_moment_μB_per_formula_unit": 5.95}, "without_it_on_the_same_k_points": {"sizes_of_spin_moments_μB": {"Sc": 0.49}, "net_spin_moment_μB_per_formula_unit": 5.93}, "list_of_orders": [{"order": "parallel spins", "energy_meV_per_magnetic_atom": 0}, {"order": "spins opposed in all of the Sc2–Sc2 pairs at 3.25 Å, none of the Sc1–Sc2 pairs at 3.35 Å and none at 3.74 Å (0.3 μB on only 3/4 of the Sc)", "energy_meV_per_magnetic_atom": 31}, {"order": "spins opposed in none of the Sc2–Sc2 pairs at 3.25 Å and all at 4.23 Å (0.3 μB on only half of the Sc)", "energy_meV_per_magnetic_atom": 34}]}, "structure": {"cell": {"a": 8.75, "c": 8.746}, "sites": [["Sc", "8g", 0.0788, 0.1738, 0.3013], ["Sc", "8g", 0.0783, 0.3313, 0.9527], ["Bi", "2a", 0, 0, 0], ["Sb", "2c", 0, 0.5, 0.25], ["Sb", "8g", 0.1259, 0.2496, 0.6267]], "relaxed_in": "r²SCAN", "starting_structure": "a calculated one from the Alexandria database"}, "ground_state": {"method": "r²SCAN", "program": "dft", "energy_above_hull_meV_per_atom": 25}, "notes_on_the_results": {"notes": ["By their coarse meshes of k-points, the list's energies can be several meV off.", "This is the lowest state found from 12 collinear starts. The list's distances and energies, per Sc, are from rougher runs with fewer k-points, on the structure relaxed from parallel spins. With the two compared states relaxed and with the full k-points, the best other state lies 27 meV per Sc higher. The list leaves out further states, from +35 up.", "The minority spin has a gap of 0.50 eV, with the Fermi level within 0.05 eV of its upper edge."]}}